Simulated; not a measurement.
{"material": "amorphous SiO₂/largely crystalline HfO₂ with an oxide layer of Tl", "family": "dipole layers between amorphous silica and largely crystalline hafnia", "design": {"dopant": "Tl", "codopant": null, "share": 50}, "added_cations_1e14_per_cm2": {"Tl": 7.26}, "method": "Learned potentials made this structure. NEP89 quenched the two films, and PET-MAD relaxed them, and then, with every mass set to 25 u, melted the middle of the stack at 5000 K, held it at 3200 K for 4.5 ps, cooled it to 1400 K in 9 ps and then to 100 K, and relaxed it. r²SCAN at 500 eV (PAW, Γ point, dipole correction) then relaxed it for up to 12 steps, towards 0.12 eV/Å. Atoms tagged 0 stayed where the potentials put them, and those tagged 2 moved as one body. The undoped stacks' and crystalline oxides' values were calculated beforehand in the DFT code, with the same PAW files. A threshold shift is the vacuum step of a blank, which is the same stack with a layer of HfO₂, less this stack's.", "check_against_measurements": "This method missed its check: for six elements, differences between mean shifts were 0.32 V off, where 0.25 was allowed and predicting no change gives 0.44. That supports a large change's direction, and not its size. The other quantities are unchecked. No measured shift was compared for Tl.", "limits": "There is no silicon channel, gate metal or fixed charge, and the layer was put at the interface by hand. The potentials have no explicit long-range electrostatics. PET-MAD's energies favour large dipoles more than r²SCAN's do, so it probably exaggerates differences between layers. The slab's free faces can set its gap. The melt's height is fixed by an assumed volume for each oxide, which the added thickness mostly repeats.", "note": "This is one small glass. Its step scatters from glass to glass by 0.6 to 1.2 V, depending on the layer, so only the mean of many is a prediction. A state's shares are as the DFT code divides it among the atoms, and another division would give other shares.", "zero_of_the_shifts": "The blank only adds HfO₂ to HfO₂, which should shift nothing, yet its vacuum step lies 0.26 ± 0.05 V from that of the stack with no layer, for an unknown cause. So the zero of these shifts is unsure by about that much, and those from the blank were mostly more negative than the measured ones.", "threshold_shift_of_all_cells_V": {"mean": -1.111, "standard_error": 0.082, "cells": 122, "mean_from_the_stack_with_no_layer": -0.859}, "r2SCAN": {"vacuum_step_hafnia_less_silica_eV": -0.74, "slab_gap_eV": 3.553, "highest_filled_state_shares": {"O": 0.53, "Si": 0.01, "Hf": 0.03, "Tl": 0.43}, "lowest_empty_state_shares": {"O": 0.42, "Si": 0.02, "Hf": 0.33, "Tl": 0.22}, "threshold_shift_V": -0.536, "largest_force_left_eV_per_angstrom": 0.081, "dopants": {"Tl": {"effective_coordination_number": 3.83, "oxygen_bond_angstrom": 2.626, "share_of_its_oxygens_on_Si": 0.76, "share_of_its_oxygens_on_Hf": 0.41}}, "Si_O_Si_bridges": 43, "oxygens_on_one_Si": 10, "O_O_bonds": 0}, "structure_from_the_learned_potentials": {"cell_angstrom": [10.5, 10.5, 29.0], "elements": "O O O O O O Si O Si Si Si O O O O O Si Si Si O O O O O O Si Si Si O O O Si O O O O Si O O O O Si O O O O Si Si O O Si Si O O Si O O O O O Si Si Si Si O O O Si O O O Si O O Hf O O Hf Hf Hf O O O Hf O O O O Hf O O O Hf O O Hf O O O O Hf O Hf O O Hf O O O O O O Hf Hf Hf O Hf Hf O O O Hf Hf O Hf O O O Hf O Hf O O O O O O O O Hf Hf O O Hf Tl O Tl Tl Tl Tl O Tl Tl O Tl O", "tags": "010001100100101110101101100111011110100001101111011100001100000110101010222211121121122122122121222111221222211122111111122211121211212121222211111111111111", "positions_angstrom": [[2.609, 7.785, 8.19], [5.98, 6.083, 11.667], [5.663, 5.964, 8.407], [4.306, 8.141, 6.242], [8.296, 1.01, 6.079], [7.735, 8.057, 11.935], [8.48, 1.417, 11.387], [8.242, 5.737, 7.402], [5.286, 4.387, 8.341], [9.498, 4.136, 11.577], [10.488, 8.053, 6.356], [6.395, 3.799, 7.332], [2.876, 3.632, 12.478], [2.153, 3.563, 5.622], [5.407, 3.771, 9.809], [1.265, 9.898, 9.271], [1.928, 4.647, 11.747], [8.825, 5.439, 5.916], [1.279, 8.286, 9.036], [3.838, 4.085, 7.679], [4.892, 1.214, 10.079], [2.456, 6.134, 12.129], [0.274, 1.742, 5.912], [7.334, 2.017, 10.406], [5.526, 9.452, 12.569], [6.728, 1.001, 6.409], [0.624, 3.317, 6.156], [4.387, 8.857, 13.613], [7.722, 6.825, 9.697], [9.726, 0.666, 10.663], [6.477, 1.127, 8.037], [5.773, 0.201, 9.18], [0.383, 4.517, 12.318], [6.671, 9.766, 10.18], [5.48, 2.595, 12.258], [6.797, 8.0, 7.426], [0.754, 3.538, 9.304], [1.538, 8.068, 5.838], [9.853, 0.628, 8.106], [2.889, 5.972, 6.167], [6.051, 10.086, 5.985], [1.755, 7.622, 12.186], [1.177, 1.982, 9.554], [4.785, 4.361, 5.262], [9.272, 4.072, 17.827], [1.819, 4.473, 10.095], [9.054, 2.921, 16.564], [0.262, 0.651, 9.422], [9.567, 6.902, 5.618], [9.805, 3.836, 9.997], [6.947, 9.459, 11.773], [7.441, 6.553, 11.293], [9.976, 4.324, 5.586], [4.895, 9.647, 8.306], [7.15, 6.618, 8.219], [6.222, 2.207, 5.425], [0.544, 7.825, 13.149], [1.353, 7.761, 10.56], [7.487, 4.775, 5.153], [0.604, 3.731, 7.71], [3.409, 4.463, 6.145], [5.507, 8.925, 6.988], [6.265, 3.812, 5.711], [5.776, 2.477, 10.721], [3.086, 8.524, 12.673], [0.049, 7.833, 8.008], [8.976, 2.722, 12.224], [2.859, 7.511, 6.606], [8.512, 5.396, 11.757], [9.984, 9.557, 6.007], [7.822, 0.239, 12.327], [9.77, 0.587, 6.499], [8.812, 3.598, 21.833], [1.819, 8.848, 21.84], [7.062, 10.262, 22.318], [3.562, 1.202, 23.847], [0.089, 4.776, 20.118], [3.556, 0.92, 18.691], [1.818, 3.423, 19.708], [5.314, 2.349, 23.421], [1.962, 4.706, 18.121], [5.097, 4.76, 18.243], [3.568, 8.894, 23.798], [0.243, 0.76, 18.376], [4.763, 7.462, 17.67], [1.815, 6.127, 22.03], [7.065, 6.453, 23.843], [0.13, 6.171, 16.166], [7.064, 5.012, 22.317], [1.815, 3.599, 21.836], [9.178, 3.667, 15.169], [5.317, 3.596, 21.834], [3.563, 10.261, 22.322], [6.886, 10.079, 20.085], [8.814, 8.846, 21.837], [5.184, 8.879, 16.249], [0.065, 6.453, 23.845], [5.312, 0.875, 22.033], [7.064, 1.204, 23.843], [10.21, 1.79, 16.767], [0.197, 5.881, 18.057], [1.922, 10.022, 18.184], [8.813, 2.35, 23.418], [3.565, 3.644, 23.792], [3.665, 7.482, 20.049], [1.816, 7.598, 23.423], [1.814, 0.876, 22.032], [0.063, 1.204, 23.845], [3.566, 6.451, 23.843], [1.959, 2.022, 18.207], [7.126, 4.68, 20.188], [3.468, 4.799, 20.235], [0.064, 10.263, 22.321], [3.564, 5.012, 22.317], [8.659, 8.825, 19.692], [5.196, 1.951, 18.114], [5.449, 3.399, 19.64], [3.532, 6.018, 18.608], [6.996, 7.624, 19.446], [0.135, 9.766, 20.14], [6.825, 9.875, 16.374], [5.315, 7.599, 23.419], [1.814, 2.349, 23.421], [0.063, 8.894, 23.796], [5.321, 8.618, 19.674], [3.531, 10.034, 20.217], [7.275, 2.227, 19.521], [8.814, 0.873, 22.03], [1.93, 8.706, 19.718], [5.312, 8.847, 21.834], [6.911, 0.707, 18.04], [5.004, 9.966, 18.104], [5.315, 6.124, 22.028], [10.444, 2.176, 19.766], [7.062, 8.895, 23.793], [4.1, 9.937, 14.834], [7.064, 3.646, 23.795], [8.84, 10.347, 18.332], [0.061, 3.646, 23.792], [0.064, 5.014, 22.318], [8.815, 7.599, 23.422], [8.815, 6.126, 22.031], [9.612, 7.352, 18.838], [8.791, 3.512, 19.777], [6.492, 1.57, 14.463], [5.056, 7.7, 14.546], [5.016, 4.766, 13.532], [3.115, 1.317, 12.327], [1.263, 3.91, 15.147], [4.398, 7.389, 10.38], [3.629, 2.315, 20.104], [7.032, 6.055, 17.549], [0.29, 8.613, 15.347], [7.651, 2.152, 16.832], [8.7, 5.968, 14.644], [1.76, 7.201, 18.413]]}, "structure_after_r2SCAN": {"cell_angstrom": [10.5, 10.5, 29.0], "elements": "O O O O O O Si O Si Si Si O O O O O Si Si Si O O O O O O Si Si Si O O O Si O O O O Si O O O O Si O O O O Si Si O O Si Si O O Si O O O O O Si Si Si Si O O O Si O O O Si O O Hf O O Hf Hf Hf O O O Hf O O O O Hf O O O Hf O O Hf O O O O Hf O Hf O O Hf O O O O O O Hf Hf Hf O Hf Hf O O O Hf Hf O Hf O O O Hf O Hf O O O O O O O O Hf Hf O O Hf Tl O Tl Tl Tl Tl O Tl Tl O Tl O", "tags": "010001100100101110101101100111011110100001101111011100001100000110101010222211121121122122122121222111221222211122111111122211121211212121222211111111111111", "positions_angstrom": [[2.609, 7.785, 8.19], [5.99, 6.075, 11.654], [5.663, 5.964, 8.407], [4.306, 8.141, 6.242], [8.296, 1.01, 6.079], [7.73, 8.065, 11.92], [8.476, 1.421, 11.386], [8.242, 5.737, 7.402], [5.286, 4.387, 8.341], [9.506, 4.14, 11.569], [10.488, 8.053, 6.356], [6.395, 3.799, 7.332], [2.88, 3.596, 12.457], [2.153, 3.563, 5.622], [5.404, 3.762, 9.8], [1.252, 9.88, 9.294], [1.947, 4.621, 11.726], [8.825, 5.439, 5.916], [1.273, 8.272, 9.036], [3.838, 4.085, 7.679], [4.894, 1.208, 10.079], [2.498, 6.107, 12.094], [0.274, 1.742, 5.912], [7.333, 2.021, 10.403], [5.499, 9.454, 12.502], [6.728, 1.001, 6.409], [0.624, 3.317, 6.156], [4.341, 8.887, 13.539], [7.731, 6.822, 9.693], [9.714, 0.658, 10.664], [6.477, 1.127, 8.037], [5.776, 0.201, 9.176], [0.402, 4.516, 12.289], [6.695, 9.771, 10.156], [5.475, 2.615, 12.247], [6.797, 8.0, 7.426], [0.754, 3.528, 9.3], [1.538, 8.068, 5.838], [9.853, 0.628, 8.106], [2.889, 5.972, 6.167], [6.051, 10.086, 5.985], [1.746, 7.571, 12.155], [1.171, 1.969, 9.549], [4.785, 4.361, 5.262], [9.066, 4.199, 17.758], [1.835, 4.452, 10.077], [8.843, 3.061, 16.496], [0.254, 0.64, 9.426], [9.567, 6.902, 5.618], [9.808, 3.839, 9.989], [6.943, 9.466, 11.751], [7.448, 6.555, 11.288], [9.976, 4.324, 5.586], [4.895, 9.647, 8.306], [7.15, 6.618, 8.219], [6.222, 2.207, 5.425], [0.553, 7.718, 13.148], [1.311, 7.7, 10.54], [7.487, 4.775, 5.153], [0.604, 3.731, 7.71], [3.409, 4.463, 6.145], [5.507, 8.925, 6.988], [6.265, 3.812, 5.711], [5.773, 2.475, 10.718], [3.054, 8.524, 12.591], [0.049, 7.833, 8.008], [8.99, 2.724, 12.214], [2.859, 7.511, 6.606], [8.528, 5.406, 11.756], [9.984, 9.557, 6.007], [7.808, 0.244, 12.32], [9.77, 0.587, 6.499], [8.59, 3.73, 21.754], [1.598, 8.981, 21.761], [6.841, 10.394, 22.239], [3.341, 1.335, 23.768], [-0.133, 4.914, 20.039], [3.339, 1.051, 18.609], [1.597, 3.55, 19.631], [5.092, 2.482, 23.342], [1.736, 4.832, 18.044], [4.859, 4.865, 18.158], [3.346, 9.026, 23.719], [0.027, 0.89, 18.307], [4.555, 7.567, 17.592], [1.594, 6.259, 21.951], [6.844, 6.585, 23.764], [-0.07, 6.29, 16.115], [6.842, 5.144, 22.238], [1.593, 3.731, 21.757], [8.959, 3.805, 15.098], [5.096, 3.728, 21.755], [3.342, 10.394, 22.243], [6.662, 10.224, 19.999], [8.592, 8.979, 21.758], [5.032, 8.968, 16.196], [-0.156, 6.585, 23.766], [5.091, 1.007, 21.954], [6.843, 1.336, 23.764], [10.002, 1.933, 16.701], [-0.026, 6.015, 18.012], [1.702, 10.148, 18.11], [8.592, 2.482, 23.339], [3.344, 3.777, 23.713], [3.451, 7.612, 19.968], [1.595, 7.73, 23.344], [1.593, 1.009, 21.953], [-0.158, 1.337, 23.766], [3.345, 6.583, 23.764], [1.74, 2.153, 18.14], [6.903, 4.813, 20.097], [3.244, 4.928, 20.157], [-0.157, 10.396, 22.242], [3.343, 5.144, 22.238], [8.447, 8.966, 19.624], [4.989, 2.071, 18.053], [5.227, 3.524, 19.561], [3.309, 6.142, 18.536], [6.782, 7.771, 19.388], [-0.077, 9.912, 20.069], [6.675, 9.947, 16.352], [5.094, 7.731, 23.34], [1.593, 2.482, 23.342], [-0.158, 9.027, 23.717], [5.102, 8.749, 19.604], [3.316, 10.166, 20.134], [7.068, 2.353, 19.456], [8.593, 1.006, 21.951], [1.714, 8.839, 19.642], [5.091, 8.979, 21.755], [6.704, 0.825, 17.988], [4.787, 10.085, 18.012], [5.094, 6.256, 21.949], [10.222, 2.309, 19.69], [6.84, 9.028, 23.714], [4.006, 10.001, 14.711], [6.843, 3.778, 23.716], [8.634, 10.493, 18.272], [-0.16, 3.778, 23.713], [-0.157, 5.146, 22.239], [8.594, 7.731, 23.342], [8.594, 6.258, 21.952], [9.414, 7.496, 18.797], [8.568, 3.636, 19.708], [6.42, 1.584, 14.43], [4.98, 7.749, 14.505], [5.002, 4.784, 13.561], [3.05, 1.29, 12.287], [1.064, 4.045, 15.157], [4.413, 7.398, 10.379], [3.406, 2.44, 20.023], [6.822, 6.144, 17.515], [0.367, 8.649, 15.288], [7.442, 2.289, 16.783], [8.492, 6.15, 14.626], [1.54, 7.328, 18.348]]}, "run_times": ["melt and quench of 2 cells with the learned potential PET-MAD, 64 runs (156 atoms): 1,839 to 5,260 s each on 4 vCPUs (AMD EPYC, Intel Xeon).", "r²SCAN relaxation, 122 runs (156 atoms): 89 to 1,435 s each on 16 vCPUs (AMD EPYC, Intel Xeon).", "HSE06 single point, 4 runs (156 atoms): 441 to 870 s each on 16 vCPUs (AMD EPYC, Intel Xeon)."]}